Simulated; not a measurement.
{"formula": "Li2Ni12P7", "space_group": "P-6", "property": "optical response and colour of a metal", "method": {"name": "r²SCAN", "program": "dft", "known_error": "In our tests on 21 metals, its reflectance near 633 nm missed the measured one by 4 percentage points in the median, but by 19 to 28 in copper, TiN and AuAl₂, and in an earlier test by 38 in VN."}, "notes": ["The spectrum is that of independent particles, without local fields or spin–orbit coupling. The free electrons' damping isn't calculated, but taken as 0.1 eV. The transitions between bands are smeared by 0.1 eV, and their lifetimes, which would smooth peaks and dips, are left out.", "A reflectance is a flat surface's at normal incidence, and the colour is that of its mirror reflection in daylight. They and ε are means over polarisations. The film is free-standing and has that mean ε, and the sunlight is AM1.5G. The sphere is far smaller than the wavelength, and a value for a range is a mean over photon energy.", "The lowest plasmon is taken as the first energy at which ε₁ rises through zero with an ε₂ under 2, or under 5 if that zero is sharp. The strongest peak of energy loss can lie far higher. Over 8 eV ε₁ often grazes zero, so the plasmon can be many eV wide, and another zero could have counted. Its energy hasn't been tested against measurement."], "structure": {"cell": {"a": 8.932, "c": 3.517}, "sites": [["Li", "1a", 0, 0, 0], ["Li", "1d", "1/3", "2/3", 0.5], ["Ni", "3j", 0.1011, 0.3937, 0], ["Ni", "3j", 0.3895, 0.2151, 0], ["Ni", "3k", 0.0503, 0.7677, 0.5], ["Ni", "3k", 0.5401, 0.1138, 0.5], ["P", "1e", "2/3", "1/3", 0], ["P", "3j", 0.0847, 0.6281, 0], ["P", "3k", 0.2537, 0.0403, 0.5]], "relaxed_in": "r²SCAN", "starting_structure": "a measured one from the Crystallography Open Database"}, "values": {"unscreened_plasma_energy_of_free_electrons_eV": 2.76, "least_unscreened_plasma_energy_over_polarisations_eV": 2.31, "polarisation_of_plasmon_and_onset": "along c", "lowest_plasmon_eV": 20.23, "interband_onset_eV": null, "reflectance_percent": {"450 nm": 45, "550 nm": 54, "633 nm": 54, "650 nm": 54}, "permittivity_at_633_nm": {"ε1": -2.3, "ε2": 18}, "interband_ε2": {"0.5 eV": 73, "0.75 eV": 52, "1 eV": 41, "1.25 eV": 27, "1.5 eV": 20, "2 eV": 18, "3 eV": 9.6, "5 eV": 7.0}, "plasmonic_quality_−ε1/ε2_at_633_nm": 0.12, "colour_CIELAB": {"L*": 78, "a*": -3, "b*": 8, "C*": 8}, "sunlight_absorbed_by_an_opaque_piece_percent": 42, "daylight_through_a_10_nm_film_percent": 28, "width_of_hyperbolic_range_eV": 0.0, "absorption_of_a_small_sphere_in_water_um2_per_um3": {"400 to 700 nm": 20, "700 to 1350 nm": 6.2}, "mean_interband_ε2_from_800_to_2500_nm": 40}, "ground_state": {"method": "r²SCAN", "program": "dft", "energy_above_hull_meV_per_atom": 0, "magnetic_order": "none"}, "notes_on_the_results": {"notes": ["The free electrons' plasma energy is 2.76 eV (2.3 across c and 3.5 along c). The plasmon is given for light polarised along c, where the crystal conducts best. That polarisation's ε₁ first rises through zero at 1.81 eV, but with an ε₂ of 13 that is too damped to count as a plasmon. The lowest zero that is sharp, or has little loss, is the plasmon at 20.23 eV.", "Up to 8 eV, the mean ε₂ of the transitions between bands has a local peak of 10 at 3.8 eV. For light polarised along c, the ε₂ of the transitions between bands is already over 1 at 0.3 eV, the lowest energy that is looked at, so no onset is given. A clear window, in which it stays under 1 just above the plasmon, is looked for only where the plasmon lies under 5 eV.", "At 633 nm, by axis, ε is −3.7 + 21i across c and 0.56 + 13i along c. Depending on the polarisation, it reflects 58% across c and 46% along c, a contrast of 12 points.", "The absorption of a small sphere of it in water has no strong, clear peak between 0.5 and 5 eV, but rises to 60 μm² per μm³ by 5 eV. The sphere's plasmon needs ε₁ near −3.5 and a small ε₂.", "From 3.87 eV to 4.42 eV, ε₁ is negative for one polarisation and positive for another, and that is the widest of several such stretches. But to count as hyperbolic it has to be larger in size than ε₂ in both, and no such range is 0.05 eV wide. Within that stretch it comes nearest at 4.14 eV, where ε is −1.0 + 8.2i across c and 1.0 + 8.0i along c."]}, "run_times": {"this_property": ["r²SCAN single point with independent-particle optics (21 atoms, 300 k-points, 270 bands, k·p interpolation between the k-points): 71 s on 16 vCPUs (AMD EPYC)."]}}